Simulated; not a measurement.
{"formula": "PbHfO3", "space_group": "Pbam", "property": "relaxed structure and ground state", "method": {"name": "r²SCANh", "program": "dft", "in_general": "The crystal is relaxed with density functional theory in a plane-wave PAW code, using r²SCANh, a hybrid of r²SCAN with a tenth of exact exchange, with spin. DFT starts from a learned potential's guess (PET-MAD or PET-OMat) where that lies near the starting structure, and from the starting structure too where the guess goes far. A few collinear magnetic orders are tried wherever a moment survives, and the relaxation keeps the starting symmetry unless such an order lowers it. All this is at 0 K, for perfectly ordered crystals, without zero-point energy, spin–orbit coupling, a Hubbard U or long-range dispersion forces. Here r²SCAN relaxes each crystal first and searches its magnetic orders. r²SCANh then relaxes it again on a coarser k-mesh, and its energy is corrected to the usual mesh by the change that r²SCAN shows between the two. That leaves an error of about 2 meV per atom in an insulator, and up to 20 in a metal. Where both functionals give a crystal no moments and a gap of over 0.15 eV, and r²SCAN shows that the coarser mesh displaces its structure, that is corrected in the same way.", "caveats": ["Spin–orbit coupling, which is left out, may narrow this gap. In our tests on 186 insulators with lead, pooled over methods from PBE and r²SCAN to hybrids and G₀W₀, it took 0.3 eV off the gap in the median, and up to 1.4."]}, "structure": {"cell": {"a": 5.863, "b": 11.719, "c": 8.174}, "sites": [["Pb", "4g", 0.2044, 0.1305, 0], ["Pb", "4h", 0.1972, 0.1248, 0.5], ["Hf", "8i", 0.241, 0.3763, 0.2504], ["O", "4e", 0, 0, 0.2928], ["O", "4f", 0, 0.5, 0.2674], ["O", "4g", 0.2024, 0.9009, 0], ["O", "4h", 0.2262, 0.8469, 0.5], ["O", "8i", 0.0299, 0.2389, 0.2227]], "relaxed_in": "r²SCANh", "starting_structure": "a measured one from the Crystallography Open Database", "before_relaxation": {"space_group": "Pbam", "cell": {"a": 5.84, "b": 11.706, "c": 8.175}, "sites": [["Pb", "4g", 0.2072, 0.1298, 0], ["Pb", "4h", 0.2114, 0.1232, 0.5], ["Hf", "8i", 0.2421, 0.3745, 0.2545], ["O", "4e", 0, 0, 0.2932], ["O", "4f", 0, 0.5, 0.265], ["O", "4g", 0.1996, 0.9017, 0], ["O", "4h", 0.2329, 0.8439, 0.5], ["O", "8i", 0.028, 0.241, 0.219]]}}, "values": {"volume_Å3_per_atom": 14.04, "density_g_per_cm3": 10.26, "formation_energy_eV_per_atom": -2.764, "band_gap_eV": 3.91, "least_direct_gap_eV": 3.91, "magnetic_order": "none"}, "measured": ["Measured at an unlisted temperature: a = 5.840 Å, b = 11.706 Å and c = 8.175 Å (Philosophical Magazine, Part A 79, 847, 1999; COD 1521291). The relaxed volume is 0.5% larger. In the measured cell, the relaxed fractional coordinates put every atom within 0.09 Å of its measured place."], "notes_on_the_results": {"notes": ["Relaxed PbHfO₃: space group Pbam, 40 atoms in the primitive cell, 14.04 Å³ per atom, 10.26 g/cm³", "Neighbours: Pb1 has 4 O (1 at 2.41, 2 at 2.44 and 1 at 2.69 Å) [PbO₄, all to one side, with angles of 70, 81, 96 and 121°; 4 more O at 3.05 to 3.08 Å]. Pb2 has 8 O at 2.50 to 2.98 Å [1 more O at 3.26 Å]. Hf has 6 O at 2.03 to 2.18 Å [HfO₆ octahedron, angles 82 to 99°]. O1, O3 and O4 have 2 Hf at 2.08 to 2.13 Å (156 to 161° apart) and 2 Pb at 2.41 to 2.69 Å. O2 has 2 Hf at 2.03 Å (172° apart) and 2 Pb at 2.98 Å. O5 has 2 Hf at 2.04 and 2.18 Å (161° apart) and 2 Pb at 2.44 and 2.81 Å. The shortest Pb–Hf distance is 3.36 Å and Pb–Pb 3.73 Å.", "Formation energy: −2.764 eV per atom, from fcc Pb (space group Fm-3m), hcp Hf (space group P6_3/mmc) and O₂ molecules.", "Magnetism: no moments.", "r²SCAN had relaxed the crystal to 14.10 Å³ per atom.", "Band gap (r²SCANh): 3.91 eV, direct, at Γ. Spin–orbit coupling, which is left out, may narrow this gap. In our tests on 186 insulators with lead, pooled over methods from PBE and r²SCAN to hybrids and G₀W₀, it took 0.3 eV off the gap in the median, and up to 1.4. On this structure r²SCAN's gap is 3.29 eV, and direct."]}, "run_times": {"this_calculation": ["The learned potential PET-MAD, first guess at the structure, which DFT may not use (40 atoms): 22 s on 4 vCPUs (AMD EPYC).", "r²SCAN single point, 2 runs (40 atoms): 17 s (8 k-points) and 2.0 min (16 k-points, spin-polarised) on 4 vCPUs (AMD EPYC).", "r²SCAN single point, 2 runs (40 atoms, 80 k-points): 16 to 41 s each on 16 vCPUs.", "r²SCAN relaxation (40 atoms, 16 k-points, 7 steps): 2.0 min on 16 vCPUs (Intel Xeon).", "r²SCANh relaxation (40 atoms, 8 k-points, 7 steps): 16 min on 16 vCPUs (Intel Xeon).", "r²SCAN single point with band energies (40 atoms, 16 k-points, bands at 42 k-points): 29 s on 16 vCPUs (AMD EPYC).", "r²SCAN single point with band energies (40 atoms, 16 k-points, bands at 4 k-points): 39 s on 4 vCPUs (AMD EPYC).", "r²SCANh single point with band energies (40 atoms, 18 k-points, bands at 1 k-point): 83 s on 32 vCPUs (AMD EPYC).", "Together these used 6.0 vCPU-hours."]}}